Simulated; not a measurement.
{"formula": "GaSiPS", "space_group": "P3m1", "property": "electronic permittivity and Born charges", "method": {"name": "HSE06 perturbation theory, with the ions held, on the structure from r²SCAN+rVV10", "program": "dft", "known_error": "In our tests of HSE06 on 19 crystals without moments, the electronic permittivity was typically 2% from the measured one, and at worst 35% too low."}, "notes": ["The indices and the reflectance, at normal incidence, hold well below the gap and above the vibrations, and the polarisability is by Clausius and Mossotti's relation. A single permittivity is a mean over directions, and the single index and the reflectance follow from the mean electronic permittivity. The principal indices are listed lowest first, and the birefringence is their spread.", "Tensors have x along a and y in the plane of a and b, and a Born tensor is that of the atom at its site's listed position, with a row for each direction of the field.", "The structure's stability wasn't tested in HSE06.", "The remaining notes are on the crystal's structure and ground state.", "The gap in r²SCAN+rVV10 is typically 20 to 30% too narrow, by our tests."], "caution": "Some of these results are doubtful; see the notes after them.", "values": {"electronic_permittivity": 6.86, "refractive_index": 2.62, "principal_refractive_indices": [2.283, 2.772, 2.772], "birefringence": 0.489, "reflectance_below_the_gap": 0.2, "electronic_polarisability_Å3_per_formula_unit": 13.4, "electronic_permittivity_tensor": [[7.68, 0, 0], [0, 7.68, 0], [0, 0, 5.21]], "born_charges_e": [{"site": "Ga", "mean": 1.96, "tensor": [[2.36, 0, 0], [0, 2.36, 0], [0, 0, 1.15]]}, {"site": "Si", "mean": 1.13, "tensor": [[1.54, 0, 0], [0, 1.54, 0], [0, 0, 0.31]]}, {"site": "P", "mean": -1.19, "tensor": [[-1.56, 0, 0], [0, -1.56, 0], [0, 0, -0.46]]}, {"site": "S", "mean": -1.9, "tensor": [[-2.35, 0, 0], [0, -2.35, 0], [0, 0, -1.0]]}]}, "structure": {"cell": {"a": 3.557, "c": 7.755}, "sites": [["Ga", "1a", 0, 0, 0], ["Si", "1a", 0, 0, 0.3084], ["P", "1b", "1/3", "2/3", 0.4357], ["S", "1c", "2/3", "1/3", 0.8618]], "relaxed_in": "r²SCAN+rVV10", "starting_structure": "a calculated one from the Alexandria database"}, "ground_state": {"method": "r²SCAN+rVV10", "program": "dft", "energy_above_hull_meV_per_atom": 86, "magnetic_order": "none"}, "notes_on_the_results": {"notes": ["Where the gap without exact exchange is narrow or closed, as it is here, HSE06's electronic permittivity can be far off."]}, "run_times": {"this_property": ["HSE06 single point (4 atoms, 75 k-points): 9 s on 16 vCPUs (Intel Xeon).", "HSE06 DFPT permittivity and Born charges with their ground state (4 atoms, 75 k-points, 1,176-point k-mesh for the field's response in a reduced basis, 1,536-point k-mesh for the sum of the electric susceptibility, 32-point k-mesh for the exact exchange in that response): 10 min on 16 vCPUs (Intel Xeon).", "Together these used 2.8 vCPU-hours."]}}